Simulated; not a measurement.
{"formula": "V4Ni2Rh3", "space_group": "C2/m", "property": "Bader charges", "method": {"name": "r²SCAN, with Bader's analysis of the density", "program": "our DFT code", "known_error": "In our tests on over 100 crystals, our DFT code's and VASP's mean charges of an element differed by 0.01 e in the median, and by about 0.3 e at most, in perchlorates, where our DFT code's match a calculation with all the electrons."}, "notes": ["Sites are numbered by element in the order of the structure's list, and are given only where an element's atoms differ by 0.05 e or more.", "A Bader charge is not an oxidation state: in a salt it's usually smaller, and in an alloy it also counts how the atoms share the space.", "Our own script averages the atoms' charges, and gives any maximum of the density on a bond between two like atoms of a non-metal or metalloid to those atoms.", "Electrons between the atoms, as in an electride, count as an atom's unless the density has a maximum there.", "The remaining notes are on the crystal's structure and ground state.", "r²SCAN can give a metal moments that are too large, or that the real one lacks, and can choose the wrong order."], "structure": {"cell": {"a": 8.355, "b": 3.744, "c": 7.758, "beta": 108.2}, "sites": [["V", "4i", 0.013, 0, 0.3359], ["V", "4i", 0.3328, 0, 0.1114], ["Ni", "4i", 0.3362, 0, 0.782], ["Rh", "2a", 0, 0, 0], ["Rh", "4i", 0.3309, 0, 0.4345]], "relaxed_in": "r²SCAN", "starting_structure": "a calculated one from the Alexandria database"}, "values": {"mean_charges_e": {"V": 1.0, "Ni": -0.48, "Rh": -1.01}, "charges_of_unlike_sites_e": {"V1": 1.06, "V2": 0.94, "Rh1": -1.21, "Rh2": -0.91}, "mean_basin_volumes_Å3": {"V": 10.0, "Ni": 12.5, "Rh": 16.8}}, "ground_state": {"method": "r²SCAN", "program": "our DFT code", "energy_above_hull_meV_per_atom": 78, "magnetic_order": "antiferromagnetic"}, "run_times": {"this_property": ["Our DFT code, r²SCAN single point with Bader charges (18 atoms, 384 k-points, spin-polarised): 77 s on 16 vCPUs (AMD EPYC)."]}}